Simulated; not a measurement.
{"formula": "V11Pt", "space_group": "Immm", "property": "relaxed structure and formation energy", "method": {"name": "r²SCAN", "program": "dft", "known_error": "On alloys and other crystals with few anions or none in our tests, it missed measured formation enthalpies by 0.05 eV per atom and volumes by 1.5% on average. Its competing phases and elements may have used one too. Put on one zero, their energies agreed within 0.13 meV per atom in nine of ten, but about one magnetic run in fifty ended in another state."}, "notes": ["A learned potential took the relaxation's first steps, and DFT finished it. No distortion of lower symmetry was looked for, except any that an order of spins or orbitals brings, so the crystal may be unstable against one.", "The values with spin–orbit coupling rest on a further run, with no atom moved. All the others leave it out.", "The hull is built from a list of measured and predicted phases of these elements, in the same method. Most of those were relaxed by a learned potential and then loosely by DFT, which in a few left the potential's cell as it was.", "In our tests the cohesive energies of 22 transition metals missed by 0.4 eV per atom on average, and a compound carries its elements' errors in proportion.", "The states at the Fermi level are averaged over about 0.1 eV.", "A label such as V1 counts that element's sites, in the structure's order.", "The formation energy is relative to bcc V and fcc Pt.", "Our list of phases has no other structure of this formula, so none was compared."], "values": {"formation_energy_eV_per_atom": -0.194, "energy_above_hull_meV_per_atom": 0, "cohesive_energy_eV_per_atom": 4.95, "band_gap_eV": 0.0, "states_at_fermi_level_per_eV_per_atom": 1.02, "unenhanced_sommerfeld_coefficient_mJ_per_K2_per_mol_of_atoms": 2.4, "density_g_per_cm3": 7.86, "volume_Å3_per_atom": 13.3, "magnetic_order": "none", "formation_energy_with_spin_orbit_eV_per_atom": -0.198, "band_gap_with_spin_orbit_eV": 0.0, "states_at_fermi_level_with_spin_orbit_per_eV_per_atom": 1.02, "dimensions_of_bonding": 3, "is_polar": false, "nearest_neighbours_Å": {"V–V": 2.5, "V–Pt": 2.63}, "neighbours": {"V1": "12 V (4 at 2.58, 4 at 2.59 and 4 at 2.97 Å) and 2 Pt at 2.99 Å", "V2": "12 V at 2.52 to 3.10 Å and 2 Pt at 2.64 Å", "V3": "12 V (8 at 2.50 to 2.63 and 4 at 2.99 Å) and 2 Pt at 2.99 Å", "V4": "14 V (8 at 2.52 to 2.59 and 6 at 2.97 to 2.99 Å)", "V5": "13 V at 2.50 to 3.06 Å and 1 Pt at 2.63 Å", "Pt": "14 V (4 at 2.63, 4 at 2.64 and 6 at 2.99 Å)"}, "lowest_mixture_of_other_formulas": [{"formula": "V15Pt", "space_group": "Pm-3m", "share_of_atoms": 0.833, "formation_energy_eV_per_atom": -0.148, "structure_is_by_analogy": true}, {"formula": "V13Pt3", "space_group": "Fm-3", "share_of_atoms": 0.167, "formation_energy_eV_per_atom": -0.419, "structure_is_from": "our own calculations"}], "energy_above_that_mixture_meV_per_atom": -1}, "structure": {"cell": {"a": 4.27, "b": 5.982, "c": 12.497}, "sites": [["V", "2a", 0, 0, 0], ["V", "4h", 0, 0.2594, 0.5], ["V", "4i", 0, 0, 0.333], ["V", "4j", 0.5, 0, 0.1652], ["V", "8l", 0, 0.244, 0.171], ["Pt", "2d", 0.5, 0, 0.5]], "relaxed_in": "r²SCAN", "before_relaxation": {"source": "a guess, made by putting other elements into another crystal's structure, and relaxing or resizing it with learned potentials", "space_group": "Immm", "cell": {"a": 4.237, "b": 5.977, "c": 12.591}, "sites": [["V", "2a", 0, 0, 0], ["V", "4h", 0, 0.261, 0.5], ["V", "4i", 0, 0, 0.3337], ["V", "4j", 0.5, 0, 0.166], ["V", "8l", 0, 0.2437, 0.1711], ["Pt", "2d", 0.5, 0, 0.5]]}}, "notes_on_the_results": {"notes": ["The relaxed crystal is itself among the listed phases, one built by analogy with a form of V₆Mo₅Pt.", "No lower state came from starting with parallel or opposed spins."]}, "run_times": {"relaxation_and_ground_state": ["The learned potential PET-OMat, first guess at the structure, which DFT may not use (12 atoms): 10 s on 4 vCPUs (AMD EPYC).", "r²SCAN single point, 17 runs (12 atoms): from 12 s (192 k-points, light settings) to 43 s (192 k-points, spin-polarised, light settings) on 4 vCPUs (AMD EPYC), summing to 7.2 min.", "r²SCAN single point, 3 runs (spin-polarised, light settings): from 22 s (12 atoms, 192 k-points) to 32 s (24 atoms, 96 k-points) on 16 vCPUs (AMD EPYC), summing to 77 s.", "r²SCAN relaxation, 2 runs (12 atoms): 10 s (243 k-points, 5 steps) and 19 s (560 k-points, 6 steps) on 16 vCPUs (AMD EPYC).", "r²SCAN single point with band energies (12 atoms, 320 k-points, bands at 210 k-points): 12 s on 16 vCPUs (AMD EPYC).", "r²SCAN single point with density of states (12 atoms, 135 k-points, 1,080-point k-mesh for the density of states): 11 s on 16 vCPUs (AMD EPYC).", "r²SCAN+SOC single point with density of states (12 atoms, 135 k-points, 1,080-point k-mesh for the density of states): 40 s on 16 vCPUs (AMD EPYC).", "Together these used 75 vCPU-minutes."]}}